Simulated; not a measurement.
{"formula": "Ba2MgPt2", "space_group": "Immm", "property": "orbital make-up of the electronic states", "method": {"name": "r²SCAN, with Löwdin's projections of the states", "program": "our DFT code", "known_error": "In our tests on 61 crystals, our DFT code and VASP agreed within 0.05 eV on a centre and 1 point on a share nine times in ten, but another choice of orbitals often changes a share by 10 to 60% of itself, and typically moves a centre by 0.1 eV, or by 0.3 for an early metal's d and 0.7 for a metal's p."}, "notes": ["Our DFT code projects the states on free atoms' orbitals, made orthogonal by Löwdin's method, and our own script averages over energy, so counts and shares are approximate.", "A shell's centre is the mean energy of the middle 80% of its filled states, over all its element's atoms, and its marks are the means around their 10% and 90% points. Its count includes its share of the bonds, so a formally empty shell has one too.", "Energies are from the Fermi level, and states are counted down to −12 eV, or −17 for Ba 5p. A shell may have gaps between its marks, so its centre is a mean and needn't be a level. Weight in a distant band can pull a mark far out, and the centre too.", "Densities of states are of both spins, and are converged to about 5%, except beside narrow peaks and in dips. Those at the Fermi level are averaged over about 0.1 eV, so beside a steep edge they take in its tail.", "The rest of the states lies in shells that aren't named, such as most elements' outer s, or in no orbital, as between the atoms. Most metals' empty p shells aren't projected on, so their neighbours' counts and shares take in part of that weight.", "The empty d shell of Ba is projected on for the shares, and not for the counts.", "The d shell of Ba is wide enough to take in part of the neighbours' states, so its weight at the Fermi level can be too high.", "These states are calculated without spin–orbit coupling, which would split Ba 5p and Pt 5d."], "structure": {"cell": {"a": 4.536, "b": 6.123, "c": 9.893}, "sites": [["Ba", "4i", 0, 0, 0.3093], ["Mg", "2b", 0, 0.5, 0.5], ["Pt", "4g", 0, 0.2409, 0]], "relaxed_in": "r²SCAN", "starting_structure": "a calculated one from the Alexandria database"}, "values": {"filled_shells": {"Ba 5p": {"electrons_per_atom": 6.0, "centre_eV": -13.98, "lower_mark_eV": -14.4, "upper_mark_eV": -13.6}, "Pt 5d": {"electrons_per_atom": 9.4, "centre_eV": -2.98, "lower_mark_eV": -3.8, "upper_mark_eV": -2.1}}, "states_at_the_fermi_level_per_eV_per_atom": 0.6, "mean_states_per_eV_per_atom_in_ranges_from_the_fermi_level": {"−1.5 to 0 eV": 0.35, "−0.3 to 0 eV": 0.47, "0 to 0.3 eV": 0.6, "0 to 1.5 eV": 0.76}, "shares_at_the_fermi_level_percent": {"Ba 5d": 50, "Pt 5d": 11, "the rest": 39}, "states_at_the_fermi_level_per_eV_per_atom_of_its_element": {"Ba 5d": 0.76, "Pt 5d": 0.17}}, "ground_state": {"method": "r²SCAN", "program": "our DFT code", "energy_above_hull_meV_per_atom": 82, "magnetic_order": "none"}, "notes_on_the_results": {"notes": ["Within 1.5 eV of the Fermi level the density of states, per eV and atom and averaged over about 0.1 eV, is highest (0.96) at +0.70 eV. Within 1.5 eV of the Fermi level it is lowest (0.27) at the lower end of that range."]}, "run_times": {"this_property": ["Our DFT code, r²SCAN single point with density of states, 2 runs (5 atoms, 9×9×9 k-mesh, 16×16×16 k-mesh for the density of states): 14 to 20 s each on 16 vCPUs (AMD EPYC).", "Of these, the runs added for the analysis of the shells (methods run: r²SCAN) used 3.7 vCPU-minutes.", "Of these, the runs added for the analysis of the Fermi level (methods run: r²SCAN) used 5.3 vCPU-minutes.", "A calculation may also rest on runs that weren't added for it."]}}